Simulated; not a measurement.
{"formula": "K2Be2Si3O9", "space_group": "P2_1/c", "property": "electric field gradients and quadrupole couplings", "method": {"name": "r²SCAN", "program": "dft", "known_error": "In our tests on 74 crystals, 83 quadrupole couplings of various elements lay typically 10% from the measured ones, and within 25% four times in five, though small ones can be far off."}, "notes": ["The gradients are for atoms at rest. Vzz is the tensor's principal value of largest size. A coupling is the size of eQVzz/h, for the isotope's tabulated quadrupole moment Q (Stone, IAEA, INDC(NDS)-0833, 2021). A site's number counts its element's sites in the structure's order.", "The remaining notes are on the crystal's structure and ground state.", "The gap in r²SCAN is typically 20 to 30% too narrow, by our tests."], "caution": "Some of these results are doubtful; see the notes after them.", "values": {"sites": {"K1": {"Vzz_1e21_V_per_m2": 1.24, "asymmetry": 0.79, "Vzz_axis": "at 59° to its shortest bond (to O)", "isotope": "39K", "quadrupole_coupling_size_MHz": 1.81, "highest_NQR_line_MHz": 0.992}, "K2": {"Vzz_1e21_V_per_m2": 3.11, "asymmetry": 0.18, "Vzz_axis": "at 89° to its shortest bond (to O)", "isotope": "39K", "quadrupole_coupling_size_MHz": 4.54, "highest_NQR_line_MHz": 2.28}, "Be1": {"Vzz_1e21_V_per_m2": 0.32, "asymmetry": 0.97, "isotope": "9Be", "quadrupole_coupling_size_MHz": 0.409, "highest_NQR_line_MHz": 0.234}, "Be2": {"Vzz_1e21_V_per_m2": 0.33, "asymmetry": 0.72, "isotope": "9Be", "quadrupole_coupling_size_MHz": 0.425, "highest_NQR_line_MHz": 0.23}, "Si1": {"Vzz_1e21_V_per_m2": 3.06, "asymmetry": 0.89}, "Si2": {"Vzz_1e21_V_per_m2": 2.86, "asymmetry": 0.82}, "Si3": {"Vzz_1e21_V_per_m2": 3.99, "asymmetry": 0.7}, "O1": {"Vzz_1e21_V_per_m2": 6.27, "asymmetry": 0.65, "isotope": "17O", "quadrupole_coupling_size_MHz": 3.88, "highest_NQR_line_MHz": 1.09}, "O2": {"Vzz_1e21_V_per_m2": 5.4, "asymmetry": 0.36, "isotope": "17O", "quadrupole_coupling_size_MHz": 3.34, "highest_NQR_line_MHz": 0.978}, "O3": {"Vzz_1e21_V_per_m2": 6.0, "asymmetry": 0.23, "isotope": "17O", "quadrupole_coupling_size_MHz": 3.72, "highest_NQR_line_MHz": 1.1}, "O4": {"Vzz_1e21_V_per_m2": 7.74, "asymmetry": 0.39, "isotope": "17O", "quadrupole_coupling_size_MHz": 4.79, "highest_NQR_line_MHz": 1.4}, "O5": {"Vzz_1e21_V_per_m2": 7.98, "asymmetry": 0.28, "isotope": "17O", "quadrupole_coupling_size_MHz": 4.94, "highest_NQR_line_MHz": 1.46}, "O6": {"Vzz_1e21_V_per_m2": 8.18, "asymmetry": 0.25, "isotope": "17O", "quadrupole_coupling_size_MHz": 5.06, "highest_NQR_line_MHz": 1.5}, "O7": {"Vzz_1e21_V_per_m2": 5.61, "asymmetry": 0.34, "isotope": "17O", "quadrupole_coupling_size_MHz": 3.47, "highest_NQR_line_MHz": 1.02}, "O8": {"Vzz_1e21_V_per_m2": 5.97, "asymmetry": 0.76, "isotope": "17O", "quadrupole_coupling_size_MHz": 3.7, "highest_NQR_line_MHz": 1.02}, "O9": {"Vzz_1e21_V_per_m2": 5.74, "asymmetry": 0.21, "isotope": "17O", "quadrupole_coupling_size_MHz": 3.55, "highest_NQR_line_MHz": 1.06}}}, "structure": {"cell": {"a": 10.213, "b": 6.909, "c": 12.119, "beta": 106.83}, "sites": [["K", "4e", 0.0394, 0.1283, 0.3565], ["K", "4e", 0.4401, 0.6111, 0.8525], ["Be", "4e", 0.0703, 0.5907, 0.4577], ["Be", "4e", 0.4358, 0.5725, 0.5575], ["Si", "4e", 0.2429, 0.1809, 0.1269], ["Si", "4e", 0.2576, 0.0314, 0.8183], ["Si", "4e", 0.2617, 0.6141, 0.0799], ["O", "4e", 0.0994, 0.0731, 0.0667], ["O", "4e", 0.1211, 0.6984, -0.0008], ["O", "4e", 0.123, 0.5063, 0.3561], ["O", "4e", 0.2421, 0.2461, 0.7563], ["O", "4e", 0.2594, 0.1221, 0.555], ["O", "4e", 0.264, 0.626, 0.2173], ["O", "4e", 0.3739, 0.049, 0.1406], ["O", "4e", 0.3983, 0.0187, 0.9219], ["O", "4e", 0.3984, 0.7021, 0.0599]], "relaxed_in": "r²SCAN", "starting_structure": "a measured one from the Crystallography Open Database"}, "ground_state": {"method": "r²SCAN", "program": "dft", "energy_above_hull_meV_per_atom": 0, "magnetic_order": "none"}, "notes_on_the_results": {"notes": ["Where the asymmetry is near 1, Vzz's sign and axis say little."]}, "run_times": {"this_property": ["r²SCAN single point with electric field gradients (64 atoms, 48 k-points): 20 s on 16 vCPUs (AMD EPYC)."]}}